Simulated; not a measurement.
{"step": "RuF4* → RuF3* + F*", "face": "CsCl-type RuSi(110)", "about": "Part of a network of reactions for the thermal atomic layer deposition of RuSi on itself. The slab was cut from the crystal at rev-vdW-DF2's lattice (a = 2.931 Å), and is 6.3 Å thick, with its lowest 50% of atoms held and Ru and Si outermost. In rev-vdW-DF2 it had the lowest surface energy of 8 endings of 5 low-index faces that aren't polar, each in its smallest cell, at chemical potentials midway between those of the film's equilibria with its two neighbouring solids. In rev-vdW-DF2's tests of this slab with Cl, CO and an adatom, a finer k-mesh than the energies' moved an energy of adsorption by up to 0.03 eV (1.5%), a wider cell (where the site was the same) by 0.02 eV (1.1%), and more held layers by 0.04 eV (2.2%), where the percentages are of those energies' mean size. The film is taken to be this form of the crystal, though it may grow in another, or be amorphous.", "method": "Plane-wave PAW DFT in our DFT code. rev-vdW-DF2 made the structures and vibrations, from starts that learned potentials proposed, and r²SCAN+rVV10, optB88-vdW and RPBE are single points on those structures. optB88-vdW is close kin to rev-vdW-DF2, so their agreement shows little, and RPBE has no dispersion, so it binds large fragments too weakly. A star marks what is adsorbed. Each fragment is alone in its cell on a clean face, where a film that grows is crowded and rough. Energies are electronic, with no zero-point energy unless they say so. The slab is Ru32Si32, with its lowest 32 atoms held, in a cell of 0.97 nm² by 22.5 Å, with a dipole correction. Its k-mesh is 2×2 shifted for structures and 3×3 for energies, which are extrapolated from a Gaussian smearing of 0.2 eV. Each energy had a search for lower electronic states. rev-vdW-DF2's also tested for a magnet, and the other methods have spin only where it found one. Wavenumbers are with the slab held still, so by the reduced mass the stretch of a bond to one of its atoms is too low, by up to about half where that atom is much the lighter. Reactants and products are each at their lowest found, and apart, from runs that aren't among those timed here. Atoms count as bonded within 1.22 times the sum of their covalent radii plus 0.1 Å, and hollows of different stacking aren't told apart.", "search": "The learned potential PET-MAD began 18 scans and 40 guesses with the bonds half made, and refined the lowest, which it also tried at 24 other places. Another learned potential climbed from 32 copies of the lowest tops. A second search began from a low pose of RuF4* that DFT had relaxed, and DFT also tried pulling that apart. DFT tried 4 of the lowest paths, and a lower one may exist. Moves between sites and conformers are taken to be faster than the step. One calculator jumped between all these structures, which is the likely cause of any warning on its trajectory's energy.", "known_errors": ["Against 15 barriers of small molecules on Ru, Rh, Ir and NiAl, derived from measurements (three are those of functionals that match molecular beams, one of them RPBE), the mean absolute error was 0.41 eV (46% of the mean size) in rev-vdW-DF2, 0.50 (55%) in r²SCAN+rVV10, 0.35 (39%) in optB88-vdW and 0.16 (18%) in RPBE. On average rev-vdW-DF2 put the 7 from the gas 0.56 eV (77%) too low, the 5 splittings on the surface 0.29 eV (31%) too low and the 3 recombinations 0.28 eV (22%) too high. In rev-vdW-DF2, 29 differences between them of over 0.2 eV (0.87 on average) were 58% off, and 86% had the right sign. So rev-vdW-DF2 missed our pass mark (0.2 eV and 25%, with differences under 50% off and 85% right in sign). RPBE met it. Trends between faces are barely tested. No measured case had a halogen, a precursor or a large ligand, or was on Mo or a silicide.", "In all 26 whole reactions that were checked against tabulated enthalpies (of metal halides, carbonyls and RuO₄), all four methods put the way from the gaseous precursor to the film too far uphill, by a mean 1.6 to 1.9 eV a molecule (47% to 57% of the mean size). Their spread doesn't show this error, and how it's shared among the steps is unknown.", "A random 162 steps were searched again on PET-MAD alone, about three times as hard and from another seed. In rev-vdW-DF2 its top was over 0.1 eV lower (about 14% of a typical barrier) in 24, and that much higher in 11. Only 10 of the lower ones were converged saddles that lead to the products, and those were at most 0.5 eV lower.", "As a test of the program alone, VASP made r²SCAN+rVV10 single points on the same structures for 1099 steps of smaller fragments without spin. Its barriers differed from our DFT code's by a mean 0.004 eV (0.6% of their mean size), and by at most 0.03."], "outcome": "The top is a saddle that was converged on DFT's forces, with a negative curvature along its mode. DFT relaxations from its two sides gave the structures before and after it. Those could stop at 0.05 eV/Å, so either may be a shelf and no true minimum.", "top_above_the_reactants_eV": {"rev-vdW-DF2": 0.68, "r²SCAN+rVV10": 0.4, "optB88-vdW": 0.92, "RPBE": 0.66, "range": "0.52 eV, 78% of their mean size (0.52 eV without RPBE)"}, "reaction_energy_eV": {"rev-vdW-DF2": -0.65, "r²SCAN+rVV10": -0.85, "optB88-vdW": -0.42, "RPBE": -0.82, "range": "0.43 eV, 63% of their mean size (0.43 eV without RPBE)", "signs": "agree"}, "rates": {"about": "By transition-state theory, at kT/h over the highest in free energy of the top and the two sides, with no tunnelling, diffusion or count of equivalent paths. Where two fragments meet, a constant is per site, and is to be multiplied by both coverages. The adsorbate's atoms vibrate harmonically on a rigid slab, with imaginary modes and those under 50 cm⁻¹ raised to that, which understates the entropy of what is loosely bound.", "°C": [200, 300, 400], "forward": {"rev-vdW-DF2_zero_point_change_to_the_top_eV": -0.02, "rev-vdW-DF2_prefactor_over_the_top_at_300_°C_per_s": "2.3e+13", "log10_rate_constant_per_s": {"rev-vdW-DF2": [6.3, 7.6, 8.5], "r²SCAN+rVV10": [9.3, 10.0, 10.6], "optB88-vdW": [3.8, 5.5, 6.7], "RPBE": [6.6, 7.8, 8.7], "range": [5.5, 4.5, 3.9], "range_without_RPBE": [5.5, 4.5, 3.9]}}, "backward": {"rev-vdW-DF2_zero_point_change_to_the_top_eV": -0.04, "rev-vdW-DF2_prefactor_over_the_top_at_300_°C_per_s": "6.3e+12", "log10_rate_constant_per_s": {"rev-vdW-DF2": [-1.0, 1.4, 3.1], "r²SCAN+rVV10": [-0.2, 2.1, 3.7], "optB88-vdW": [-1.1, 1.4, 3.1], "RPBE": [-2.6, 0.1, 2.0], "range": [2.4, 2.0, 1.7], "range_without_RPBE": [0.9, 0.7, 0.6]}}}, "in_rev-vdW-DF2": {"apart": {"RuF4*": "Ru to 1 Ru; F to 1 Si (×4)", "RuF3*": "Ru to 2 Ru and 2 Si; F to 1 Ru (×2)", "F*": "F to 1 Si"}, "along_the_path": {"before": {"eV_against_the_top_on_the_structures_mesh": -0.18, "parting_Ru1–F2_Å": 2.17, "bonded": "Ru to 1 Ru and 2 Si; F to 1 Si; F to 1 Ru (×2)"}, "top": {"eV_against_the_top_on_the_structures_mesh": 0.0, "parting_Ru1–F2_Å": 2.73, "bonded": "Ru to 2 Ru and 1 Si; F to 1 Si; F to 1 Ru (×2)"}, "after": {"eV_against_the_top_on_the_structures_mesh": -0.02, "parting_Ru1–F2_Å": 3.13, "bonded": "Ru to 2 Ru and 1 Si; F to 1 Si; F to 1 Ru (×2)"}}, "at_the_top": {"bonds_to_the_slab_Å": {"Ru1–Si(s)": [2.26], "Ru1–Ru(s)": [2.72, 2.8], "F2–Si(s)": [1.67], "F3–Ru(s)": [2.17], "F5–Ru(s)": [2.21]}, "own_bonds_Å": {"Ru1–F3": 2.0, "Ru1–F4": 2.04, "Ru1–F5": 2.0}, "bader_charge_e": -2.08, "bader_charges_e": {"Ru1": 0.63, "F2": -0.86, "F3": -0.61, "F4": -0.65, "F5": -0.59}, "work_function_eV": {"clean": 5.14, "with_it": 5.67}, "d_band_centre_of_the_bonded_atoms_when_clean_eV": -1.33, "moment_of_the_cell_μB": 0.68, "largest_move_of_a_slab_atom_Å": 0.57, "wavenumbers_cm-1": "58i 73 83 108 149 164 170 202 218 223 276 402 443 479 541", "structure_Å": "Ru1 0.00 0.00 1.87; F2 2.14 1.66 2.20; F3 -0.65 1.88 2.10; F4 0.57 -1.95 1.98; F5 -1.88 -0.58 2.18; Si(s) 0.73 -0.52 -0.21; Ru(s) -2.01 -0.50 -0.03; Ru(s) -0.31 1.90 -0.05; Si(s) 2.30 1.93 0.56"}}, "run_times": ["a search for a fragment's poses with the learned potential PET-MAD (69 atoms): 305 s on 16 vCPUs (AMD EPYC).", "a search for a step's saddles with the learned potential PET-MAD, 2 runs (69 atoms): 572 to 1,251 s each on 16 vCPUs (AMD EPYC, Intel Xeon).", "rev-vdW-DF2 search for a saddle and its ends in our DFT code, with the learned potential PET-MAD choosing the steps, 4 runs (69 atoms): 518 to 1,424 s each on 16 vCPUs (AMD EPYC, Intel Xeon).", "rev-vdW-DF2 relaxation of a slab in our DFT code (64 atoms): 22 s on 16 vCPUs (AMD EPYC).", "rev-vdW-DF2 single point on a slab in our DFT code, with a search for lower electronic states, 3 runs (64 to 69 atoms): 13 to 285 s each on 16 vCPUs (AMD EPYC).", "r²SCAN+rVV10 single point on a slab in our DFT code, with a search for lower electronic states, 2 runs (64 to 69 atoms): 57 to 731 s each on 16 vCPUs (AMD EPYC, Intel Xeon).", "optB88-vdW single point on a slab in our DFT code, with a search for lower electronic states, 2 runs (64 to 69 atoms): 25 to 255 s each on 16 vCPUs (AMD EPYC).", "RPBE single point on a slab in our DFT code, with a search for lower electronic states, 2 runs (64 to 69 atoms): 15 to 194 s each on 16 vCPUs (AMD EPYC).", "searches for saddles and their ends with a learned potential, and not DFT (69 atoms): 6 s on one shared H100.", "rev-vdW-DF2 force constants of an adsorbate by finite differences in our DFT code (69 atoms): 427 s on 16 vCPUs (AMD EPYC)."]}